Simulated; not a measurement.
{"series": "AlN with 8 X on cation sites and 8 Sn on cation sites, in a cell of 48 formula units, stress-free", "what_changes": "the element X", "about": "These values are gathered from the members' own records, and the series may have further members that aren't given here. A pair of members is compared in the methods that have both. The methods disagree on it if two put it in opposite orders, each by more than any stated margin, and it's otherwise too close to tell if one is within that margin. Signs are counted likewise. A percentage is null where the mean size is within the margin. Agreement between methods doesn't show that they're right.", "quantities": [{"quantity": "the rock salt phase's energy over the wurtzite phase's, in meV per formula unit", "methods_and_checks": ["DFT, from structures that the learned potential PET-MAD proposed. Each semilocal functional has its own relaxations, and any other method is a single point on those of r²SCAN+rVV10. Rock salt's cations are always quasi-random. The nearest checks against measurements follow, for r²SCAN+rVV10. The dopant's share past which rock salt is lower than wurtzite, against where it first appears in films: 33% off on 4 values (mark 25%). This missed our marks. It's 49% against 35 to 40% in AlScN, 37% against 58% in ZnMgO, and 19% against 30% in AlCrN."], "members": [{"member": "Be", "r²SCAN+rVV10": 419.3, "r²SCAN": 454.9, "PBEsol": 350.6, "LDA": 345.2, "HSE06": 424.5}, {"member": "Mg", "r²SCAN+rVV10": 280.1, "r²SCAN": 324.9, "PBEsol": 217.3, "LDA": 204.8, "HSE06": 295.5}, {"member": "Ca", "r²SCAN+rVV10": 330.3, "r²SCAN": 372.3, "PBEsol": 256.7, "LDA": 243.5, "HSE06": 354.5}, {"member": "Sr", "note": "No value, as the wurtzite phase had 1 of its 24 columns turn over."}], "agreement": {"margin": 2.0, "all methods": {"on_each_member's_sign": {"agree": 3, "disagree": 0}, "on_each_pair's_order": {"agree": 3, "disagree": 0}}, "r²SCAN against r²SCAN+rVV10": {"on_each_member's_sign": {"agree": 3, "disagree": 0}, "on_each_pair's_order": {"agree": 3, "disagree": 0}, "mean_difference": 40.8, "mean_absolute_difference_as_percent_of_the_mean_size": 11.9, "mean_absolute_difference_in_changes_between_members_as_percent_of_their_mean_size": 6.6}, "PBEsol against r²SCAN+rVV10": {"on_each_member's_sign": {"agree": 3, "disagree": 0}, "on_each_pair's_order": {"agree": 3, "disagree": 0}, "mean_difference": -68.4, "mean_absolute_difference_as_percent_of_the_mean_size": 19.9, "mean_absolute_difference_in_changes_between_members_as_percent_of_their_mean_size": 7.8}, "LDA against r²SCAN+rVV10": {"on_each_member's_sign": {"agree": 3, "disagree": 0}, "on_each_pair's_order": {"agree": 3, "disagree": 0}, "mean_difference": -78.7, "mean_absolute_difference_as_percent_of_the_mean_size": 22.9, "mean_absolute_difference_in_changes_between_members_as_percent_of_their_mean_size": 9.1}, "HSE06 against r²SCAN+rVV10": {"on_each_member's_sign": {"agree": 3, "disagree": 0}, "on_each_pair's_order": {"agree": 3, "disagree": 0}, "mean_difference": 14.9, "mean_absolute_difference_as_percent_of_the_mean_size": 4.4, "mean_absolute_difference_in_changes_between_members_as_percent_of_their_mean_size": 13.6}}}, {"quantity": "the wurtzite phase's gap, in eV", "methods_and_checks": ["DFT, from structures that the learned potential PET-MAD proposed. Each semilocal functional has its own relaxations, and any other method is a single point on those of r²SCAN+rVV10. The gap counts a defect's level. The nearest checks against measurements follow. The HSE06 gap, against AlScN, AlBN, AlYN and ZnMgO films: 12% off on 13 values (mark 10%); the changes are 39% off; 7 of 8 go the right way. This missed our marks."], "members": [{"member": "Be", "r²SCAN+rVV10": 2.38, "r²SCAN": 2.39, "PBEsol": 1.87, "LDA": 1.99, "HSE06": 3.2}, {"member": "Mg", "r²SCAN+rVV10": 1.9, "r²SCAN": 1.9, "PBEsol": 1.42, "LDA": 1.56, "HSE06": 2.72}, {"member": "Ca", "r²SCAN+rVV10": 1.39, "r²SCAN": 1.39, "PBEsol": 0.98, "LDA": 1.12, "HSE06": 2.17}, {"member": "Sr", "note": "No value, as the wurtzite phase had 1 of its 24 columns turn over."}], "agreement": {"margin": 0.03, "all methods": {"on_each_member's_sign": {"agree": 3, "disagree": 0}, "on_each_pair's_order": {"agree": 3, "disagree": 0}}, "r²SCAN against r²SCAN+rVV10": {"on_each_member's_sign": {"agree": 3, "disagree": 0}, "on_each_pair's_order": {"agree": 3, "disagree": 0}, "mean_difference": 0.00333, "mean_absolute_difference_as_percent_of_the_mean_size": 0.2, "mean_absolute_difference_in_changes_between_members_as_percent_of_their_mean_size": 1.0}, "PBEsol against r²SCAN+rVV10": {"on_each_member's_sign": {"agree": 3, "disagree": 0}, "on_each_pair's_order": {"agree": 3, "disagree": 0}, "mean_difference": -0.467, "mean_absolute_difference_as_percent_of_the_mean_size": 24.7, "mean_absolute_difference_in_changes_between_members_as_percent_of_their_mean_size": 10.1}, "LDA against r²SCAN+rVV10": {"on_each_member's_sign": {"agree": 3, "disagree": 0}, "on_each_pair's_order": {"agree": 3, "disagree": 0}, "mean_difference": -0.333, "mean_absolute_difference_as_percent_of_the_mean_size": 17.6, "mean_absolute_difference_in_changes_between_members_as_percent_of_their_mean_size": 12.1}, "HSE06 against r²SCAN+rVV10": {"on_each_member's_sign": {"agree": 3, "disagree": 0}, "on_each_pair's_order": {"agree": 3, "disagree": 0}, "mean_difference": 0.807, "mean_absolute_difference_as_percent_of_the_mean_size": 42.7, "mean_absolute_difference_in_changes_between_members_as_percent_of_their_mean_size": 4.0}}}, {"quantity": "the barrier to uniform reversal by the layered hexagonal structure, in meV per formula unit", "methods_and_checks": ["DFT, from structures that the learned potential PET-MAD proposed. Each semilocal functional has its own relaxations, and any other method is a single point on those of r²SCAN+rVV10. A barrier is its top over the starting state, so it leaves out the larger climb from any lower structure on the way. Barriers have no measured values. The nearest checks against measurements follow, for r²SCAN+rVV10. The steepest slope of a uniform reversal's energy against its polarisation, in stress-free cells, against alloy films' coercive fields: 4.0 times as large on 9 values (mark 50%). This missed our marks. In clamped AlScN it's 6 times. Films switch by nuclei and moving walls. That slope's relative changes, against those of coercive fields: the changes are 39% off; 12 of 14 go the right way. This met our marks."], "members": [{"member": "Be", "r²SCAN+rVV10": 291.4, "r²SCAN": 297.4, "PBEsol": 265.3, "LDA": 270.5, "HSE06": 290.6}, {"member": "Mg", "r²SCAN+rVV10": 221.3, "r²SCAN": 231.2, "PBEsol": 196.1, "LDA": 195.5, "HSE06": 224.2}, {"member": "Ca", "r²SCAN+rVV10": 248.9, "r²SCAN": 259.8, "PBEsol": 210.8, "LDA": 207.6, "HSE06": 253.6}, {"member": "Sr", "note": "No value, as the wurtzite phase had 1 of its 24 columns turn over."}], "agreement": {"margin": 2.0, "all methods": {"on_each_member's_sign": {"agree": 3, "disagree": 0}, "on_each_pair's_order": {"agree": 3, "disagree": 0}}, "r²SCAN against r²SCAN+rVV10": {"on_each_member's_sign": {"agree": 3, "disagree": 0}, "on_each_pair's_order": {"agree": 3, "disagree": 0}, "mean_difference": 8.93, "mean_absolute_difference_as_percent_of_the_mean_size": 3.5, "mean_absolute_difference_in_changes_between_members_as_percent_of_their_mean_size": 7.0}, "PBEsol against r²SCAN+rVV10": {"on_each_member's_sign": {"agree": 3, "disagree": 0}, "on_each_pair's_order": {"agree": 3, "disagree": 0}, "mean_difference": -29.8, "mean_absolute_difference_as_percent_of_the_mean_size": 11.7, "mean_absolute_difference_in_changes_between_members_as_percent_of_their_mean_size": 18.4}, "LDA against r²SCAN+rVV10": {"on_each_member's_sign": {"agree": 3, "disagree": 0}, "on_each_pair's_order": {"agree": 3, "disagree": 0}, "mean_difference": -29.3, "mean_absolute_difference_as_percent_of_the_mean_size": 11.6, "mean_absolute_difference_in_changes_between_members_as_percent_of_their_mean_size": 29.1}, "HSE06 against r²SCAN+rVV10": {"on_each_member's_sign": {"agree": 3, "disagree": 0}, "on_each_pair's_order": {"agree": 3, "disagree": 0}, "mean_difference": 2.27, "mean_absolute_difference_as_percent_of_the_mean_size": 1.1, "mean_absolute_difference_in_changes_between_members_as_percent_of_their_mean_size": 7.8}}}, {"quantity": "the barrier on the lowest free path found, in meV per formula unit", "methods_and_checks": ["DFT, from structures that the learned potential PET-MAD proposed. Each semilocal functional has its own relaxations, and any other method is a single point on those of r²SCAN+rVV10. A barrier is its top over the starting state, so it leaves out the larger climb from any lower structure on the way. On a free path the rows of atoms needn't reverse in step, so its barrier depends on the cell's size. The main method is r²SCAN+rVV10. The other methods have only the saddle that is highest in the main one. Barriers have no measured values. The nearest checks against measurements follow, for r²SCAN+rVV10. The steepest slope of a uniform reversal's energy against its polarisation, in stress-free cells, against alloy films' coercive fields: 4.0 times as large on 9 values (mark 50%). This missed our marks. In clamped AlScN it's 6 times. Films switch by nuclei and moving walls. That slope's relative changes, against those of coercive fields: the changes are 39% off; 12 of 14 go the right way. This met our marks."], "members": [{"member": "Be", "r²SCAN+rVV10": 75.1, "r²SCAN": 71.7, "PBEsol": 73.0, "LDA": 75.9, "HSE06": 71.6}, {"member": "Mg", "r²SCAN+rVV10": 74.4, "r²SCAN": 71.8, "PBEsol": 71.0, "LDA": 73.8, "HSE06": 71.7}, {"member": "Ca", "r²SCAN+rVV10": 62.6, "r²SCAN": 61.1, "PBEsol": 59.0, "LDA": 60.8, "HSE06": 59.8}, {"member": "Sr", "note": "No value, as the wurtzite phase had 1 of its 24 columns turn over."}], "agreement": {"margin": 2.0, "all methods": {"on_each_member's_sign": {"agree": 3, "disagree": 0}, "on_each_pair's_order": {"agree": 2, "disagree": 0, "too_close_to_tell": 1}}, "r²SCAN against r²SCAN+rVV10": {"on_each_member's_sign": {"agree": 3, "disagree": 0}, "on_each_pair's_order": {"agree": 2, "disagree": 0, "too_close_to_tell": 1}, "mean_difference": -2.5, "mean_absolute_difference_as_percent_of_the_mean_size": 3.5, "mean_absolute_difference_in_changes_between_members_as_percent_of_their_mean_size": 15.2}, "PBEsol against r²SCAN+rVV10": {"on_each_member's_sign": {"agree": 3, "disagree": 0}, "on_each_pair's_order": {"agree": 2, "disagree": 0, "too_close_to_tell": 1}, "mean_difference": -3.03, "mean_absolute_difference_as_percent_of_the_mean_size": 4.3, "mean_absolute_difference_in_changes_between_members_as_percent_of_their_mean_size": 12.0}, "LDA against r²SCAN+rVV10": {"on_each_member's_sign": {"agree": 3, "disagree": 0}, "on_each_pair's_order": {"agree": 2, "disagree": 0, "too_close_to_tell": 1}, "mean_difference": -0.533, "mean_absolute_difference_as_percent_of_the_mean_size": 1.5, "mean_absolute_difference_in_changes_between_members_as_percent_of_their_mean_size": 20.8}, "HSE06 against r²SCAN+rVV10": {"on_each_member's_sign": {"agree": 3, "disagree": 0}, "on_each_pair's_order": {"agree": 2, "disagree": 0, "too_close_to_tell": 1}, "mean_difference": -3.0, "mean_absolute_difference_as_percent_of_the_mean_size": 4.2, "mean_absolute_difference_in_changes_between_members_as_percent_of_their_mean_size": 6.4}}}, {"quantity": "the polarisation that reverses by the layered hexagonal structure, in μC/cm²", "methods_and_checks": ["DFT, from structures that the learned potential PET-MAD proposed. Each semilocal functional has its own relaxations, and any other method is a single point on those of r²SCAN+rVV10. The nearest checks against measurements follow, for r²SCAN+rVV10. The polarisation, against the remanent one of AlScN, AlBN, AlYN, AlGdN, GaScN and ZnMgO films: 7% off on 15 values (mark 10%); the changes are 37% off; 6 of 6 go the right way. This met our marks."], "members": [{"member": "Be", "r²SCAN+rVV10": 133.6, "r²SCAN": 133.3, "PBEsol": 133.2, "LDA": 135.4}, {"member": "Mg", "r²SCAN+rVV10": 126.6, "r²SCAN": 126.3, "PBEsol": 125.9, "LDA": 128.0}, {"member": "Ca", "r²SCAN+rVV10": 120.1, "r²SCAN": 119.8, "PBEsol": 119.5, "LDA": 121.4}, {"member": "Sr", "note": "No value, as the wurtzite phase had 1 of its 24 columns turn over."}], "agreement": {"margin": 0.3, "all methods": {"on_each_member's_sign": {"agree": 3, "disagree": 0}, "on_each_pair's_order": {"agree": 3, "disagree": 0}}, "r²SCAN against r²SCAN+rVV10": {"on_each_member's_sign": {"agree": 3, "disagree": 0}, "on_each_pair's_order": {"agree": 3, "disagree": 0}, "mean_difference": -0.3, "mean_absolute_difference_as_percent_of_the_mean_size": 0.2, "mean_absolute_difference_in_changes_between_members_as_percent_of_their_mean_size": 0.0}, "PBEsol against r²SCAN+rVV10": {"on_each_member's_sign": {"agree": 3, "disagree": 0}, "on_each_pair's_order": {"agree": 3, "disagree": 0}, "mean_difference": -0.567, "mean_absolute_difference_as_percent_of_the_mean_size": 0.4, "mean_absolute_difference_in_changes_between_members_as_percent_of_their_mean_size": 2.2}, "LDA against r²SCAN+rVV10": {"on_each_member's_sign": {"agree": 3, "disagree": 0}, "on_each_pair's_order": {"agree": 3, "disagree": 0}, "mean_difference": 1.5, "mean_absolute_difference_as_percent_of_the_mean_size": 1.2, "mean_absolute_difference_in_changes_between_members_as_percent_of_their_mean_size": 3.7}}}]}